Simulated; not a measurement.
{"defect": "interstitial O", "place": "2.5 Å into the amorphous HfO₂ from interface 1, amorphous In₂O₃ under amorphous HfO₂", "stack": "amorphous HfO₂ on amorphous In₂O₃", "series": ["interstitial O in a stack of amorphous HfO₂ on amorphous In₂O₃, by its depth at interface 1, amorphous In₂O₃ under amorphous HfO₂"], "model": "The clean cell has 250 atoms and is 11.0 × 11.0 Å in the plane. It repeats 14 Å of amorphous In₂O₃ and 12 Å of amorphous HfO₂, with no vacuum. The periodic stack has 14 Å of amorphous In₂O₃ and 12 Å of amorphous HfO₂, with two abrupt interfaces and no hydrogen. Both glasses were melted and quenched together, with walls to keep their cations from mixing, on the learned potential NEP89, and then annealed on the learned potential PET-MAD, while a restraint kept the layers from polarising along the normal. This one was chosen from 8 that r²SCAN relaxed, by their energies, gaps, built-in fields and odd coordinations. r²SCAN aged it by keeping whichever of 420 local disturbances lowered it without ordering the glass further, and relaxed its atoms and its period at a fixed area. It is one model of many possible local structures.", "method": "Plane-wave PAW DFT in our DFT code, with waves that fade out about a cutoff of 510 eV and end at 561, the one k-point (¼, ¼, ¼) and 0.01 eV of Gaussian smearing. The meta-GGA r²SCAN and the screened hybrid HSE06 each relaxed all the atoms, at a fixed lattice. The learned potential PET-MAD, which knows no charge, relaxed 78 starts near this site and proposed 32 forms. Rough neutral single points, and then the relaxed states' orbitals, suggested which charges could be stable with the Fermi level between about -0.3 and 3.6 eV on HSE06's scale below. No charge past ±4 was tried, nor past ±2 in a cell that differs from the clean one only by an O atom or an added H. r²SCAN relaxed the likeliest forms, and some that were built by rule, with the charge +2, +1, 0, −1 or −2. In each charge that it held, it also relaxed any new form among the lowest two that another learned potential found from those forms and 32 or more distortions. That search had two rounds, whose starts and forms are counted together, repeats included. The second had more and other distortions, and handed up to twice as many forms to r²SCAN. HSE06 relaxed the lowest of them and further starts, with the charge +2, +1, 0, −1 or −2. Each charge's lowest state was then solved again, in every functional, with a free spin and a search for lower electronic states. A charge counts only if it stays at the defect. Its periodic images are removed by this study's own solution of Komsa and Pasquarello's model, with a Gaussian charge and a fitted dipole between layers of calculated permittivity, lined up at the far atoms. As a check, HSE06 relaxed each state again in a cell of twice the area, without that search. A layer's band edges are calculated apart, in the same functional on a k-mesh, and lined up by the potential at its inner atoms. They are the bulk material's, and lack a thin layer's confinement, though a monolayer's are those of the lone sheet. A crystal's have r²SCAN's shift from spin–orbit coupling, which nothing else has, and a glass's lie in the tails of its bands. No energy has vibrations or temperature.", "known_errors": "Against 10 measured levels of dangling bonds at Si and SiC under SiO₂, HSE06 was 0.58 eV off on average (28% of the gap). That failed our check, as it did no better between like cases than predicting no change. On Si its +1/0 levels were on average 0.31 eV too low (28%), and its 0/−1 levels 0.13 eV too high (12%). On SiC those of a C adatom over a second-layer C, which may not be the measured centre, were 2.01 eV too high (62%). Against 46 measured levels of main-group defects in bulk crystals, placed in the middle of such stacks' channels, HSE06 gave a value for 43, and was 0.13 eV off on average (7% of the gap). That missed our marks, but beat predicting no change between like cases. Against 24 measured levels of transition metals placed likewise, HSE06 was 0.18 eV off on average (13% of the gap). That passed our check. Against 9 measured levels in insulators, which are less surely assigned, HSE06 gave a value for 7, and was 0.54 eV off on average (8% of the insulator's calculated gap), mostly too low. That missed our marks, but beat predicting no change between like cases. Against 36 measured valence offsets at insulators, HSE06 was 0.73 eV off on average (36% of their size), mostly too low. That missed our marks, but beat predicting no change between like cases. HSE06's isotropic hyperfine couplings were a median of 22% from 9 measured ones. That missed our marks, but beat predicting no change between like cases. A 4×4 k-mesh moved r²SCAN's formation energies of seven defects by up to 0.03 eV (about 1%) in a stack on Si that is 12 Å wide, and a Si vacancy's by 0.18 eV (about 5%) in one of 11 Å. The search for forms had one round unless the method says two, and it can miss a lower one, above all in a glass. After one round, a harder search put some charge over 0.1 eV lower in r²SCAN in 18 of 70 random defects, by 0.55 eV on average (19% of those formation energies) and up to 1.3. After two, a third round did so in 8 of 50 others, by 0.47 eV on average (23% of those formation energies) and up to 1.0. A state with fewer than two unpaired electrons had our DFT code's light search for lower electronic states, and its standard one lowered none of 180 such states. In 139 defects, VASP's r²SCAN levels on the same structures differed by 0.02 eV on average (0.8% of the first layer's HSE06 gap).", "notes": ["In HSE06 these atoms have left their sites in the clean stack, by up to 1.9 Å: in charge −2, O59 and O172. The energies and levels of such a charge include that rearrangement.", "In charge +2 and 0 the atoms ended in different forms in HSE06 and r²SCAN, so part of their difference is one of structure.", "In HSE06's charge +2 two separate pairs of anions have bonded to each other (O183–O197 and O224–O251). A neutral interstitial makes one such peroxide, and the second takes the two holes. A level that makes it may be the stack's own, and the search reaches it beside only some defects.", "In HSE06's charge −2 the added atom has displaced one of the stack's own, which leaves O172 as the interstitial. ", "In HSE06's charge −1 the added atom has pushed one of the stack's own over 2 Å away. The place given is the added atom's, and the trap may lie several Å from it.", "In HSE06's charge −2 the atoms that have moved or rebonded reach nearly or right across the cell, so that form may need its own periodic images. ", "The defect may have further levels in its own layer's wider gap, since a charge whose orbital lies in the bands of amorphous In₂O₃ can't be kept on it here.", "In charge +2 it lies 1.4 Å into the amorphous HfO₂ from interface 1, amorphous In₂O₃ under amorphous HfO₂.", "In charge −2 it lies 5.9 Å into the amorphous HfO₂ from interface 1, amorphous In₂O₃ under amorphous HfO₂.", "In the cell of twice the area, the stack rearranged far from the defect in charge +1, so that gives no check."], "conventions": "Edges, levels and orbitals count from each functional's own valence edge of amorphous In₂O₃, where that layer comes nearest to the defect. A formation energy has the Fermi level there, and exchanges atoms with O₂ molecules. Atoms keep their numbers in the clean stack. The near atoms' places count from the defect's centre, with z across the layers. Each is at its periodic image nearest that, so a bond may cross the cell's edge. An IAO charge is an atom's charge in our DFT code's intrinsic atomic orbitals. A distortion includes any shift of whole layers against each other, which so small a cell can exaggerate.", "band_edges_eV": {"HSE06": {"amorphous In₂O₃": {"valence": 0.0, "conduction": 2.04}, "amorphous HfO₂": {"valence": -0.28, "conduction": 5.27}}, "HISS": {"amorphous In₂O₃": {"valence": 0.0, "conduction": 2.96}, "amorphous HfO₂": {"valence": -0.3, "conduction": 6.05}}, "TASK": {"amorphous In₂O₃": {"valence": 0.0, "conduction": 2.02}, "amorphous HfO₂": {"valence": -0.29, "conduction": 5.03}}, "r²SCAN": {"amorphous In₂O₃": {"valence": 0.0, "conduction": 1.12}, "amorphous HfO₂": {"valence": -0.28, "conduction": 4.17}}}, "lowest held charges as the Fermi level rises through the gap of amorphous In₂O₃": {"HSE06": ["+2", "−2"], "HISS": ["+2", "−2"], "TASK": ["+2", "+1", "0", "−2"], "r²SCAN": ["+2", "−2"]}, "charge_transition_levels": [{"charges": "+2/+1", "eV": {"HSE06": 1.51, "HISS": 2.08, "TASK": 0.0, "r²SCAN": 0.52}, "against amorphous In₂O₃": {"in the gap": ["HSE06", "HISS", "TASK", "r²SCAN"]}, "in_HSE06": {"both_charges_can_be_the_lowest": false, "note": "The two charges differ in their bonds, so the distortion and any relaxation energy include that rebonding, which may have a barrier.", "from the edges of amorphous In₂O₃, eV": {"over_valence": 1.51, "under_conduction": 0.53}, "from the edges of amorphous HfO₂, eV": {"over_valence": 1.79, "under_conduction": 3.77}}}, {"charges": "+2/−2", "eV": {"HSE06": 1.01, "HISS": 1.42, "TASK": 0.2, "r²SCAN": 0.27}, "against amorphous In₂O₃": {"in the gap": ["HSE06", "HISS", "TASK", "r²SCAN"]}, "in_HSE06": {"both_charges_can_be_the_lowest": true, "note": "The two charges differ in their bonds, so the distortion and any relaxation energy include that rebonding, which may have a barrier.", "from the edges of amorphous In₂O₃, eV": {"over_valence": 1.01, "under_conduction": 1.02}, "from the edges of amorphous HfO₂, eV": {"over_valence": 1.29, "under_conduction": 4.26}}}, {"charges": "+1/0", "eV": {"HSE06": 0.63, "HISS": 0.95, "TASK": 0.17, "r²SCAN": 0.11}, "against amorphous In₂O₃": {"in the gap": ["HSE06", "HISS", "TASK", "r²SCAN"]}, "in_HSE06": {"both_charges_can_be_the_lowest": false, "note": "The two charges differ in their bonds, so the distortion and any relaxation energy include that rebonding, which may have a barrier.", "from the edges of amorphous In₂O₃, eV": {"over_valence": 0.63, "under_conduction": 1.41}, "from the edges of amorphous HfO₂, eV": {"over_valence": 0.91, "under_conduction": 4.64}, "at the fixed atoms of charge +1": {"vertical_level_eV": 2.37, "relaxation_energy_eV": 1.74}}}, {"charges": "0/−1", "eV": {"HSE06": 1.79, "TASK": 0.91, "r²SCAN": 0.8}, "against amorphous In₂O₃": {"in the gap": ["HSE06", "TASK", "r²SCAN"]}, "in_HSE06": {"both_charges_can_be_the_lowest": false, "mass_weighted_distortion_angstrom_root_u": 17.4, "note": "The two charges differ in their bonds, so the distortion and any relaxation energy include that rebonding, which may have a barrier.", "from the edges of amorphous In₂O₃, eV": {"over_valence": 1.79, "under_conduction": 0.25}, "from the edges of amorphous HfO₂, eV": {"over_valence": 2.07, "under_conduction": 3.48}, "eV in a cell of twice the area": 1.78}}, {"charges": "−1/−2", "eV": {"HSE06": 0.13, "TASK": -0.27, "r²SCAN": -0.36}, "against amorphous In₂O₃": {"in the gap": ["HSE06"], "under the valence edge": ["TASK", "r²SCAN"]}, "in_HSE06": {"both_charges_can_be_the_lowest": false, "note": "The two charges differ in their bonds, so the distortion and any relaxation energy include that rebonding, which may have a barrier.", "from the edges of amorphous In₂O₃, eV": {"over_valence": 0.13, "under_conduction": 1.9}, "from the edges of amorphous HfO₂, eV": {"over_valence": 0.41, "under_conduction": 5.14}}}], "U = E(q+1) + E(q−1) − 2E(q), in eV, by q": {"+1": {"HSE06": -0.87, "HISS": -1.13, "TASK": 0.17, "r²SCAN": -0.41}, "0": {"HSE06": 1.16, "TASK": 0.73, "r²SCAN": 0.69}, "−1": {"HSE06": -1.66, "TASK": -1.17, "r²SCAN": -1.16}}, "charge_states": [{"charge": "+2", "formation_energy_eV": {"HSE06": -1.31, "HISS": -2.35, "r²SCAN": 0.08}, "in_HSE06": {"net_spin_moment_mu_B": 0, "atoms": [{"atom": "O251", "bonds_angstrom": {"O224": 1.437, "Hf145": 2.208, "Hf139": 2.21}, "bond_angles_degrees": [70.7, 116.2, 156.8], "iao_charge": -0.41}, {"atom": "In13", "bonds_angstrom": {"O185": 2.07, "O84": 2.074, "O60": 2.076, "O56": 2.133, "O174": 2.178}, "iao_charge": 1.19, "iao_charge_in_the_clean_stack": 1.19}, {"atom": "O90", "bonds_angstrom": {"In38": 2.12, "In1": 2.163, "Hf146": 2.238}, "bond_angles_degrees": [104.0, 104.8, 106.1], "iao_charge": -0.82, "iao_charge_in_the_clean_stack": -0.81}, {"atom": "O129", "bonds_angstrom": {"Hf166": 2.069, "Hf169": 2.082, "Hf147": 2.153}, "bond_angles_degrees": [107.8, 115.7, 136.3], "iao_charge": -0.77, "iao_charge_in_the_clean_stack": -0.78}, {"atom": "Hf131", "bonds_angstrom": {"O180": 1.998, "O218": 2.032, "O123": 2.05, "O177": 2.092, "O171": 2.168, "O56": 2.315}, "iao_charge": 1.57, "iao_charge_in_the_clean_stack": 1.6}, {"atom": "Hf139", "bonds_angstrom": {"O237": 1.982, "O107": 2.011, "O113": 2.098, "O251": 2.21, "O243": 2.237, "O220": 2.31}, "iao_charge": 1.66, "iao_charge_in_the_clean_stack": 1.65}, {"atom": "O197", "bonds_angstrom": {"O183": 1.469, "Hf141": 2.037, "Hf166": 2.145}, "bond_angles_degrees": [70.0, 82.4, 124.0], "iao_charge": -0.36, "iao_charge_in_the_clean_stack": -0.74}, {"atom": "O224", "bonds_angstrom": {"O251": 1.437, "In31": 2.195, "Hf145": 2.2, "Hf149": 2.233}, "bond_angles_degrees": [71.3, 92.3, 98.2, 98.3, 124.7, 159.5], "iao_charge": -0.42, "iao_charge_in_the_clean_stack": -0.84}], "new_bonds_angstrom": {"In13–O174": 2.18, "Hf139–O220": 2.31, "Hf139–O251": 2.21, "Hf145–O251": 2.21, "O183–O197": 1.47, "O224–O251": 1.44}, "broken_bonds_angstrom": {"In13–O90": 2.63, "O129–Hf131": 3.53, "Hf139–O197": 3.19, "Hf139–O224": 3.12, "Hf169–O183": 3.84}, "largest_move_of_a_host_atom_angstrom": {"within 5 Å": 1.2, "beyond": 0.71}, "included_correction_for_periodic_images_eV": 0.16, "near_atoms_angstrom": {"O183": [1.12, 0.25, 0.66], "O197": [1.3, 0.47, -0.78], "O251": [-0.89, 1.5, -1.11], "Hf141": [1.59, -1.49, -0.33], "O243": [-2.33, -0.7, -0.62], "O224": [-1.96, 1.87, -0.23], "O245": [0.11, -2.84, 0.02], "Hf139": [-1.3, -0.15, -2.52], "O59": [0.3, -0.17, 2.85], "O204": [0.75, 2.83, 0.88], "O250": [0.92, -2.01, -2.17], "Hf134": [0.88, 1.68, 2.51], "Hf166": [2.56, 2.06, -0.09], "Hf149": [-3.37, 0.42, 0.73], "O107": [0.35, 0.57, -3.42], "O188": [2.05, -2.49, 1.57], "Hf145": [-0.61, 3.59, -0.46], "O113": [-1.7, -2.21, -2.54], "O129": [4.05, 0.69, 0.35], "O174": [3.36, 1.47, -1.99], "O237": [-2.64, 1.19, -3.12], "In31": [-3.44, 2.42, -1.76], "Hf147": [4.78, -0.1, -1.51], "O218": [-4.26, 2.28, 1.35], "O220": [-1.93, -0.6, -4.7], "Hf169": [4.55, 0.51, 2.36], "O177": [3.65, 3.73, -0.03], "O84": [3.43, 2.2, -4.6], "In13": [4.71, 2.78, -3.08], "O56": [-5.11, 3.55, -1.47], "O60": [3.67, 4.52, -2.64], "O185": [-5.41, 0.93, -3.38], "O171": [-4.1, 4.63, 2.32], "In38": [-2.46, 4.94, -3.7], "Hf131": [-5.43, 3.84, 0.8], "O123": [4.47, 4.48, 2.41], "O180": [-4.63, 5.46, -0.05], "O90": [-4.55, 4.59, -3.87], "Hf146": [-5.44, -5.39, -2.09], "In1": [-5.22, -5.22, -5.55]}}, "change of HSE06's formation energy in a cell of twice the area, eV": -0.04, "higher_forms_without_the_electronic_search": {"r²SCAN": [{"eV_higher": 0.14, "net_spin_moment_mu_B": 0, "new_bonds_angstrom": {"In13–O174": 2.23, "Hf139–O220": 2.35, "Hf139–O251": 2.21, "Hf145–O251": 2.21, "O183–O197": 1.51, "O224–O251": 1.47}, "broken_bonds_angstrom": {"O129–Hf131": 3.49, "Hf139–O197": 3.18, "Hf139–O224": 3.15, "Hf169–O183": 3.88}}, {"eV_higher": 0.21, "net_spin_moment_mu_B": 0, "new_bonds_angstrom": {"In13–O174": 2.23, "Hf139–O250": 2.46, "Hf139–O251": 2.14, "Hf145–O251": 2.17, "O183–O197": 1.51, "O224–O251": 1.46}, "broken_bonds_angstrom": {"O129–Hf131": 3.56, "Hf139–O224": 3.1, "Hf169–O183": 3.89}}, {"eV_higher": 0.55, "net_spin_moment_mu_B": 0, "new_bonds_angstrom": {"In13–O174": 2.28, "Hf139–O251": 2.09, "Hf141–O251": 2.33, "Hf169–O218": 2.82, "O183–O197": 1.51, "O243–O251": 1.46}, "broken_bonds_angstrom": {"O113–Hf142": 2.97, "O129–Hf131": 3.36, "Hf169–O183": 3.68}}, {"eV_higher": 1.17, "net_spin_moment_mu_B": 0, "new_bonds_angstrom": {"In13–O174": 2.38, "Hf139–O250": 2.58, "Hf139–O251": 2.33, "Hf149–O251": 2.24, "O243–O251": 1.4}, "broken_bonds_angstrom": {"Hf139–O243": 3.21, "Hf149–O224": 2.88}}]}}, {"charge": "+1", "formation_energy_eV": {"HSE06": 0.2, "HISS": -0.27, "r²SCAN": 0.6}, "in_HSE06": {"net_spin_moment_mu_B": 1, "atoms": [{"atom": "O251", "bonds_angstrom": {"O224": 1.435, "Hf149": 2.134, "Hf132": 2.657}, "bond_angles_degrees": [85.7, 105.3, 120.4], "iao_charge": -0.43}, {"atom": "O190", "bonds_angstrom": {"Hf147": 2.177, "Hf149": 2.196, "In31": 2.199}, "bond_angles_degrees": [104.1, 121.1, 134.6], "iao_charge": -0.43, "iao_charge_in_the_clean_stack": -0.75}, {"atom": "Hf149", "bonds_angstrom": {"O243": 2.033, "O93": 2.088, "O95": 2.099, "O251": 2.134, "O218": 2.159, "O190": 2.196, "O219": 2.336}, "iao_charge": 1.56, "iao_charge_in_the_clean_stack": 1.56}, {"atom": "O224", "bonds_angstrom": {"O251": 1.435, "In31": 2.16, "Hf145": 2.188, "Hf139": 2.485}, "bond_angles_degrees": [92.5, 99.1, 101.3, 114.3, 123.5, 127.2], "iao_charge": -0.42, "iao_charge_in_the_clean_stack": -0.84}], "new_bonds_angstrom": {"Hf132–O251": 2.66, "Hf138–O227": 2.6, "Hf149–O219": 2.34, "Hf149–O251": 2.13, "O224–O251": 1.43}, "broken_bonds_angstrom": {"Hf149–O224": 2.87}, "largest_move_of_a_host_atom_angstrom": {"within 5 Å": 0.53, "beyond": 0.22}, "hirshfeld_spins": {"O190": 0.75}, "hyperfine_couplings_MHz": [{"atom": "O190", "isotope": "O-17", "isotropic": -57.9, "principal_values": [-312.9, 68.5, 70.7]}, {"atom": "In31", "isotope": "In-115", "isotropic": -70.6, "principal_values": [-75.6, -68.5, -67.8]}, {"atom": "O129", "isotope": "O-17", "isotropic": -34.9, "principal_values": [-66.2, -19.5, -19.0]}, {"atom": "O243", "isotope": "O-17", "isotropic": -12.2, "principal_values": [-38.6, 0.9, 1.0]}], "localised_orbitals": [{"eV": 2.13, "spin": "down", "filling": 0.0, "share_on_the_near_atoms": 0.81, "largest_shares": {"O190": 0.69}}], "included_correction_for_periodic_images_eV": 0.03, "near_atoms_angstrom": {"O197": [0.46, 0.3, -0.79], "Hf141": [1.53, -1.22, -0.23], "Hf139": [-1.03, -0.09, -2.03], "O251": [-1.55, 1.43, 0.89], "O224": [-1.54, 1.79, -0.5], "O183": [2.19, 0.33, 1.06], "O243": [-2.4, -0.76, -0.39], "O245": [0.09, -2.69, 0.04], "O59": [0.19, -0.23, 2.82], "O204": [0.76, 2.8, 0.8], "Hf134": [0.9, 1.6, 2.4], "O250": [1.05, -1.99, -2.13], "Hf166": [2.52, 2.08, -0.18], "Hf149": [-3.29, 0.22, 1.15], "O188": [2.04, -2.42, 1.59], "O107": [0.21, 0.65, -3.5], "O113": [-1.62, -2.05, -2.47], "Hf145": [-0.57, 3.75, -0.43], "O219": [-2.63, -1.49, 2.59], "O95": [-2.66, 0.98, 3.01], "In31": [-3.32, 2.33, -1.6], "O190": [-4.41, 0.65, -0.68], "O218": [-4.09, 2.23, 1.24], "Hf132": [-2.65, 3.04, 2.7], "Hf147": [4.73, -0.08, -1.55], "O93": [-5.13, -0.67, 1.58]}}, "higher_forms_without_the_electronic_search": {"r²SCAN": [{"eV_higher": 0.32, "net_spin_moment_mu_B": 1, "new_bonds_angstrom": {"In13–O174": 2.4, "Hf139–O250": 2.63, "Hf139–O251": 2.43, "Hf149–O251": 2.3, "O243–O251": 1.35}, "broken_bonds_angstrom": {"Hf139–O243": 3.19}}]}}, {"charge": "0", "formation_energy_eV": {"HSE06": 0.83, "HISS": 0.67, "r²SCAN": 0.71}, "in_HSE06": {"net_spin_moment_mu_B": 0, "atoms": [{"atom": "O251", "bonds_angstrom": {"O197": 1.457, "Hf141": 2.052, "Hf139": 2.167}, "bond_angles_degrees": [73.7, 74.6, 108.8], "iao_charge": -0.36}, {"atom": "In13", "bonds_angstrom": {"O84": 2.072, "O60": 2.079, "O56": 2.081, "O185": 2.088, "O174": 2.165}, "iao_charge": 1.19, "iao_charge_in_the_clean_stack": 1.19}, {"atom": "O90", "bonds_angstrom": {"In38": 2.092, "In1": 2.118, "Hf146": 2.228}, "bond_angles_degrees": [104.2, 106.4, 107.4], "iao_charge": -0.83, "iao_charge_in_the_clean_stack": -0.81}, {"atom": "In24", "bonds_angstrom": {"O107": 2.061, "O202": 2.084, "O84": 2.145, "O68": 2.214, "O61": 2.326}, "iao_charge": 1.22, "iao_charge_in_the_clean_stack": 1.22}, {"atom": "O174", "bonds_angstrom": {"Hf166": 2.084, "Hf147": 2.12, "In13": 2.165}, "bond_angles_degrees": [96.0, 111.4, 121.8], "iao_charge": -0.81, "iao_charge_in_the_clean_stack": -0.8}, {"atom": "O129", "bonds_angstrom": {"Hf169": 2.016, "Hf166": 2.137, "Hf131": 2.139}, "bond_angles_degrees": [105.7, 106.0, 120.6], "iao_charge": -0.77, "iao_charge_in_the_clean_stack": -0.78}, {"atom": "Hf147", "bonds_angstrom": {"O190": 2.003, "O203": 2.005, "O174": 2.12, "O201": 2.162, "O102": 2.219, "O185": 2.236}, "iao_charge": 1.63, "iao_charge_in_the_clean_stack": 1.64}], "new_bonds_angstrom": {"In13–O174": 2.16, "Hf139–O251": 2.17, "Hf141–O251": 2.05, "O197–O251": 1.46}, "broken_bonds_angstrom": {"In13–O90": 2.96, "In24–O174": 2.89, "O129–Hf147": 3.03}, "largest_move_of_a_host_atom_angstrom": {"within 5 Å": 0.62, "beyond": 0.6}, "included_correction_for_periodic_images_eV": 0.0, "near_atoms_angstrom": {"O251": [0.0, 0.0, 0.0], "O197": [0.89, 0.63, -0.97], "Hf141": [1.62, -1.25, -0.14], "Hf139": [-1.06, -0.02, -1.89], "O224": [-1.75, 1.69, -0.6], "O243": [-2.4, -0.86, -0.37], "O183": [2.38, 0.33, 1.1], "O245": [0.17, -2.75, 0.06], "O59": [0.28, -0.23, 2.81], "O204": [0.65, 2.64, 0.8], "O250": [1.07, -1.88, -2.04], "Hf134": [0.92, 1.63, 2.49], "Hf166": [2.58, 2.11, -0.04], "Hf149": [-3.35, 0.49, 0.74], "O113": [-1.58, -2.02, -2.44], "O107": [0.16, 0.66, -3.49], "O188": [2.1, -2.45, 1.59], "O68": [1.36, 3.3, -1.55], "O174": [3.39, 1.23, -1.74], "O201": [3.73, -1.58, -0.38], "In24": [1.39, 2.31, -3.53], "O190": [-4.55, 0.79, -0.87], "O129": [4.57, 1.74, 0.65], "Hf169": [4.38, 0.55, 2.27], "Hf147": [4.91, -0.25, -1.61], "O102": [3.9, -1.37, -3.25], "O203": [-4.68, -1.59, -2.1], "O84": [3.32, 2.14, -4.46], "In13": [4.56, 2.65, -2.88], "O202": [1.06, 4.25, -4.2], "O61": [1.06, 1.98, -5.81], "O56": [-5.07, 3.45, -1.54], "O60": [3.67, 4.52, -2.66], "O185": [-5.42, 0.91, -3.41], "Hf131": [5.49, 3.66, 0.81], "In38": [-2.45, 5.06, -3.68], "O90": [-4.48, 4.62, -3.89], "Hf146": [-5.42, -5.46, -2.09], "In1": [-5.19, -5.28, -5.56]}}, "change of HSE06's formation energy in a cell of twice the area, eV": -0.06, "higher_forms_without_the_electronic_search": {"HSE06": [{"eV_higher": 0.17, "net_spin_moment_mu_B": 0, "new_bonds_angstrom": {"O95–Hf165": 2.35, "O119–Hf164": 2.28, "Hf132–O251": 2.47, "Hf134–O251": 2.83, "Hf139–O250": 2.53, "Hf149–O219": 2.42, "Hf149–O251": 2.16, "O224–O251": 1.44}, "broken_bonds_angstrom": {"Hf135–O187": 2.95}}], "r²SCAN": [{"eV_higher": 0.09, "net_spin_moment_mu_B": 0, "new_bonds_angstrom": {"In13–O174": 2.23, "Hf139–O251": 2.11, "Hf141–O251": 2.06, "O197–O251": 1.48}, "broken_bonds_angstrom": {"Hf139–O197": 2.93}}, {"eV_higher": 0.34, "net_spin_moment_mu_B": 0, "new_bonds_angstrom": {"In13–O174": 2.25, "Hf139–O250": 2.39, "Hf139–O251": 2.12, "Hf145–O251": 2.15, "O224–O251": 1.46}, "broken_bonds_angstrom": {"O129–Hf131": 2.98, "Hf139–O224": 3.18}}, {"eV_higher": 0.4, "net_spin_moment_mu_B": 0, "new_bonds_angstrom": {"In13–O174": 2.32, "Hf139–O250": 2.65, "Hf139–O251": 2.24, "Hf141–O251": 2.67, "Hf149–O251": 2.24, "O243–O251": 1.47}, "broken_bonds_angstrom": {"O113–Hf142": 2.84, "O129–Hf131": 2.96, "Hf139–O243": 3.18, "Hf169–O183": 2.91}}, {"eV_higher": 1.31, "net_spin_moment_mu_B": 2, "new_bonds_angstrom": {"In2–O216": 2.37, "In8–O64": 2.36, "In13–O174": 2.18, "In17–O57": 2.38, "In38–O225": 2.38, "In48–O122": 2.42, "Hf139–O251": 1.97, "Hf141–O251": 1.95, "Hf147–O197": 2.07, "Hf166–O251": 2.82}, "broken_bonds_angstrom": {"In2–O79": 2.88, "In8–O239": 3.05, "In17–O126": 2.76, "In46–O225": 3.4, "O129–Hf147": 2.99, "Hf139–O197": 4.14, "Hf147–O174": 2.92}}]}}, {"charge": "−1", "formation_energy_eV": {"HSE06": 2.62, "r²SCAN": 1.51}, "in_HSE06": {"net_spin_moment_mu_B": 1, "atoms": [{"atom": "O251", "bonds_angstrom": {"Hf141": 1.938, "Hf139": 1.997}, "bond_angles_degrees": [110.5], "iao_charge": -0.74}, {"atom": "O201", "bonds_angstrom": {"Hf147": 2.199, "Hf144": 2.225, "Hf169": 2.294}, "bond_angles_degrees": [113.3, 113.5, 126.0], "iao_charge": -0.56, "iao_charge_in_the_clean_stack": -0.8}, {"atom": "In13", "bonds_angstrom": {"O56": 2.075, "O84": 2.078, "O185": 2.087, "O60": 2.101, "O174": 2.152}, "iao_charge": 1.18, "iao_charge_in_the_clean_stack": 1.19}, {"atom": "O90", "bonds_angstrom": {"In38": 2.082, "In1": 2.113, "Hf146": 2.243}, "bond_angles_degrees": [104.5, 106.6, 107.9], "iao_charge": -0.83, "iao_charge_in_the_clean_stack": -0.81}, {"atom": "In24", "bonds_angstrom": {"O107": 2.043, "O202": 2.08, "O84": 2.134, "O68": 2.196, "O61": 2.397}, "iao_charge": 1.22, "iao_charge_in_the_clean_stack": 1.22}, {"atom": "O174", "bonds_angstrom": {"Hf166": 2.093, "Hf147": 2.124, "In13": 2.152}, "bond_angles_degrees": [98.6, 109.9, 122.1], "iao_charge": -0.82, "iao_charge_in_the_clean_stack": -0.8}, {"atom": "O98", "bonds_angstrom": {"Hf134": 1.983, "Hf140": 1.994, "Hf166": 2.214}, "bond_angles_degrees": [92.2, 114.1, 153.5], "iao_charge": -0.72, "iao_charge_in_the_clean_stack": -0.76}, {"atom": "Hf169", "bonds_angstrom": {"O129": 2.01, "O186": 2.018, "O212": 2.041, "O93": 2.123, "O201": 2.294, "O124": 2.443, "O183": 2.49}, "iao_charge": 1.55, "iao_charge_in_the_clean_stack": 1.53}], "new_bonds_angstrom": {"In13–O174": 2.15, "In29–O116": 2.45, "Hf139–O250": 2.38, "Hf139–O251": 2.0, "Hf141–O251": 1.94, "Hf144–O197": 2.14, "Hf147–O197": 2.26, "Hf169–O201": 2.29}, "broken_bonds_angstrom": {"In13–O90": 3.03, "In24–O174": 2.92, "O98–Hf169": 2.98, "O129–Hf147": 3.08, "Hf139–O197": 4.63, "Hf141–O201": 3.37, "Hf166–O197": 4.03}, "largest_move_of_a_host_atom_angstrom": {"within 5 Å": 3.33, "beyond": 0.7}, "hirshfeld_spins": {"O201": 0.61, "O197": 0.23, "O93": 0.14}, "hyperfine_couplings_MHz": [{"atom": "O201", "isotope": "O-17", "isotropic": -50.4, "principal_values": [-271.4, 60.0, 60.3]}, {"atom": "O197", "isotope": "O-17", "isotropic": -49.0, "principal_values": [-131.9, -7.9, -7.3]}, {"atom": "O93", "isotope": "O-17", "isotropic": -48.3, "principal_values": [-100.7, -22.4, -21.8]}, {"atom": "Hf141", "isotope": "Hf-177", "isotropic": -7.1, "principal_values": [-7.7, -7.3, -6.5]}], "included_correction_for_periodic_images_eV": 0.03, "near_atoms_angstrom": {"O251": [0.44, 0.39, -0.81], "Hf141": [1.4, -1.15, -0.12], "Hf139": [-1.0, -0.2, -2.07], "O243": [-2.23, -0.9, -0.43], "O224": [-1.83, 1.73, -0.55], "O183": [2.32, 0.36, 1.09], "O59": [0.27, -0.26, 2.71], "O245": [0.08, -2.73, 0.06], "O204": [0.55, 2.57, 0.77], "O250": [0.73, -1.83, -2.14], "Hf134": [0.89, 1.64, 2.5], "Hf149": [-3.14, 0.56, 0.65], "Hf166": [2.55, 2.15, 0.02], "O188": [2.03, -2.41, 1.62], "O107": [0.2, 0.66, -3.55], "O197": [3.18, -1.74, -0.8], "O113": [-1.76, -2.13, -2.58], "O68": [1.36, 3.29, -1.52], "O174": [3.37, 1.2, -1.66], "O98": [2.59, 2.61, 2.18], "In24": [1.39, 2.32, -3.49], "O186": [3.43, -0.86, 3.33], "O201": [4.71, -1.2, 0.54], "O93": [-4.57, -0.48, 1.69], "O129": [4.53, 1.77, 0.75], "Hf144": [3.82, -3.24, 0.59], "Hf147": [4.82, -0.34, -1.48], "Hf169": [4.56, 0.38, 2.2], "O84": [3.3, 2.12, -4.42], "In13": [4.52, 2.6, -2.81], "O202": [1.06, 4.25, -4.19], "Hf140": [3.33, 3.51, 3.8], "O61": [1.08, 1.99, -5.84], "O56": [-5.07, 3.42, -1.52], "O212": [4.83, 1.79, 3.64], "O60": [3.66, 4.51, -2.64], "O185": [-5.42, 0.89, -3.36], "O124": [-5.16, -0.65, 4.0], "In38": [-2.45, 5.01, -3.69], "O90": [-4.48, 4.61, -3.89], "Hf146": [-5.42, -5.48, -2.07], "In1": [-5.2, -5.3, -5.55]}}, "change of HSE06's formation energy in a cell of twice the area, eV": -0.08, "higher_forms_without_the_electronic_search": {"r²SCAN": [{"eV_higher": 0.76, "net_spin_moment_mu_B": 1, "new_bonds_angstrom": {"In13–O174": 2.26, "Hf139–O250": 2.61, "Hf139–O251": 2.12, "Hf141–O251": 1.99}}, {"eV_higher": 0.82, "net_spin_moment_mu_B": 1, "new_bonds_angstrom": {"In13–O174": 2.21, "Hf139–O251": 1.97, "Hf141–O251": 1.94, "Hf147–O197": 2.08}, "broken_bonds_angstrom": {"Hf139–O197": 3.97}}]}}, {"charge": "−2", "formation_energy_eV": {"HSE06": 2.75, "HISS": 3.32, "r²SCAN": 1.15}, "in_HSE06": {"net_spin_moment_mu_B": 0, "atoms": [{"atom": "O251", "bonds_angstrom": {"Hf161": 2.068, "Hf134": 2.141, "Hf141": 2.173}, "bond_angles_degrees": [104.4, 107.6, 134.3], "iao_charge": -0.79}, {"atom": "In13", "bonds_angstrom": {"O185": 2.014, "O174": 2.084, "O60": 2.087, "O84": 2.106, "O56": 2.125}, "iao_charge": 1.18, "iao_charge_in_the_clean_stack": 1.19}, {"atom": "O90", "bonds_angstrom": {"In38": 2.066, "In1": 2.116, "Hf146": 2.179}, "bond_angles_degrees": [107.2, 112.1, 112.5], "iao_charge": -0.83, "iao_charge_in_the_clean_stack": -0.81}, {"atom": "In24", "bonds_angstrom": {"O107": 2.031, "O202": 2.08, "O84": 2.136, "O68": 2.191, "O61": 2.4}, "iao_charge": 1.23, "iao_charge_in_the_clean_stack": 1.22}, {"atom": "O174", "bonds_angstrom": {"Hf147": 2.062, "In13": 2.084, "Hf166": 2.175}, "bond_angles_degrees": [100.7, 114.1, 115.8], "iao_charge": -0.81, "iao_charge_in_the_clean_stack": -0.8}, {"atom": "In47", "bonds_angstrom": {"O84": 2.083, "O102": 2.084, "O120": 2.097, "O87": 2.104, "O88": 2.211}, "iao_charge": 1.24, "iao_charge_in_the_clean_stack": 1.21}, {"atom": "O185", "bonds_angstrom": {"In13": 2.014, "In3": 2.084, "In31": 2.138}, "bond_angles_degrees": [97.6, 100.7, 159.8], "iao_charge": -0.87, "iao_charge_in_the_clean_stack": -0.82}, {"atom": "O76", "bonds_angstrom": {"Hf168": 1.939, "Hf158": 2.085, "Hf143": 2.155}, "bond_angles_degrees": [103.0, 116.9, 132.7], "iao_charge": -0.71, "iao_charge_in_the_clean_stack": -0.78}], "new_bonds_angstrom": {"In13–O174": 2.08, "In29–O116": 2.49, "In31–O185": 2.14, "O59–Hf168": 2.67, "O93–Hf144": 2.76, "O93–Hf147": 2.13, "O95–Hf134": 2.29, "Hf134–O251": 2.14, "Hf138–O215": 2.57, "Hf139–O250": 2.25, "Hf141–O251": 2.17, "Hf147–O183": 2.28, "Hf149–O219": 2.12, "Hf161–O251": 2.07, "Hf162–O172": 2.08}, "broken_bonds_angstrom": {"In13–O90": 3.14, "In24–O174": 3.08, "In47–O185": 3.03, "O76–Hf161": 2.99, "O93–Hf149": 3.54, "O102–Hf147": 3.29, "Hf134–O183": 3.4, "Hf147–O185": 3.64, "Hf168–O172": 3.9}, "largest_move_of_a_host_atom_angstrom": {"within 5 Å": 1.84, "beyond": 0.79}, "included_correction_for_periodic_images_eV": 0.08, "near_atoms_angstrom": {"O197": [0.79, 0.36, -0.9], "Hf141": [1.46, -1.29, -0.03], "O251": [0.65, -0.51, 1.83], "Hf139": [-0.84, -0.3, -2.02], "O243": [-2.03, -1.03, -0.38], "O224": [-1.68, 1.54, -0.54], "O204": [0.58, 2.41, 0.89], "O250": [0.68, -1.96, -2.11], "O245": [0.17, -2.96, 0.06], "Hf149": [-2.83, 0.48, 0.77], "O183": [2.92, 0.02, 0.68], "Hf166": [2.46, 1.92, 0.02], "Hf134": [0.62, 1.42, 2.75], "O107": [0.33, 0.47, -3.6], "O68": [1.37, 3.09, -1.52], "O188": [2.1, -2.69, 1.62], "O113": [-1.8, -2.18, -2.61], "Hf161": [1.21, -1.8, 3.34], "O174": [3.6, 1.06, -1.63], "O59": [0.12, -0.12, 4.29], "In24": [1.43, 2.18, -3.51], "In31": [-3.4, 1.98, -1.94], "Hf147": [4.76, -0.3, -0.62], "O102": [3.7, -1.59, -3.45], "O84": [3.37, 1.92, -4.37], "In13": [4.63, 2.47, -2.77], "O202": [1.09, 4.12, -4.18], "In3": [-3.53, 0.46, -4.81], "O87": [2.17, -0.93, -5.57], "O185": [-4.79, 1.43, -3.47], "O56": [-5.01, 3.3, -1.37], "In47": [3.93, -0.04, -4.82], "O76": [2.25, -0.43, 5.79], "O61": [1.14, 1.92, -5.88], "O60": [3.71, 4.34, -2.65], "In38": [-2.33, 4.78, -3.67], "Hf143": [4.07, -1.43, 5.21], "Hf168": [0.67, -1.02, 6.74], "Hf158": [2.41, 1.57, 6.35], "O120": [-5.19, -0.92, -5.12], "O90": [-4.39, 4.66, -3.83], "Hf146": [-5.39, 5.41, -2.05], "O88": [3.94, 0.7, -6.91], "In1": [-5.14, -5.25, -5.48]}}, "higher_forms_without_the_electronic_search": {"r²SCAN": [{"eV_higher": 0.33, "net_spin_moment_mu_B": 0, "new_bonds_angstrom": {"In13–O174": 2.11, "In31–O185": 2.17, "O93–Hf164": 2.14, "O95–Hf134": 2.23, "Hf138–O215": 2.59, "Hf139–O250": 2.37, "Hf139–O251": 2.11, "Hf141–O251": 1.97, "Hf144–O197": 2.03, "Hf147–O183": 2.5, "Hf147–O197": 2.23, "Hf155–O201": 2.3, "Hf162–O219": 2.1, "Hf166–O251": 2.44, "Hf169–O201": 2.14}, "broken_bonds_angstrom": {"In13–O90": 3.09, "In24–O174": 3.08, "In33–O184": 2.83, "In47–O185": 2.83, "O93–Hf169": 3.46, "O102–Hf147": 3.17, "Hf134–O183": 3.36, "Hf139–O197": 4.76, "Hf141–O201": 3.9, "Hf147–O185": 3.55, "Hf166–O197": 4.05, "Hf168–O244": 3.16}}, {"eV_higher": 1.65, "net_spin_moment_mu_B": 0, "new_bonds_angstrom": {"In13–O174": 2.14, "In29–O116": 2.47, "In31–O185": 2.48, "Hf134–O251": 2.13, "Hf138–O215": 2.57, "Hf139–O250": 2.41, "Hf141–O251": 2.13, "Hf147–O183": 2.27, "Hf161–O251": 2.08, "Hf162–O172": 2.27, "Hf162–O219": 2.18}, "broken_bonds_angstrom": {"In13–O90": 2.81, "In24–O174": 2.78, "In33–O184": 2.87, "O129–Hf147": 2.98, "Hf134–O183": 3.6, "Hf147–O185": 3.01, "Hf157–O181": 3.33}}, {"eV_higher": 2.25, "net_spin_moment_mu_B": 0, "new_bonds_angstrom": {"In13–O174": 2.08, "Hf139–O250": 2.34, "Hf139–O251": 1.95, "Hf141–O251": 1.95, "Hf147–O197": 2.16}, "broken_bonds_angstrom": {"Hf139–O197": 3.53, "Hf139–O224": 2.92}}, {"eV_higher": 2.29, "net_spin_moment_mu_B": 0, "new_bonds_angstrom": {"In13–O174": 2.08, "Hf139–O251": 1.96, "Hf141–O251": 1.93, "Hf147–O197": 2.14}, "broken_bonds_angstrom": {"Hf139–O197": 3.66}}, {"eV_higher": 2.43, "net_spin_moment_mu_B": 0, "new_bonds_angstrom": {"In13–O174": 2.18, "In24–O197": 2.22, "In29–O116": 2.37, "In51–O61": 2.34, "Hf139–O250": 2.48, "Hf139–O251": 2.13, "Hf141–O251": 1.88}, "broken_bonds_angstrom": {"In24–O61": 3.24, "In51–O83": 2.8, "O98–Hf169": 2.98, "O129–Hf147": 2.98}}]}}], "to_add_to_HSE06's_formation_energies_eV": {"with O from amorphous HfO₂ that is in equilibrium with the element Hf": 5.2}, "charges_tried_and_not_held": {"HISS": {"−1": "the charge or a change of bonds went elsewhere in the stack"}}, "agreement_of_the_functionals": {"formation_energies_of_one_sign": "3 of 5"}, "run_times": ["r²SCAN relaxation in our DFT code, 36 runs (250 to 251 atoms): 114 to 4,968 s each on 16 vCPUs (AMD EPYC, AMD EPYC 9755, Intel Xeon).", "search of the defect's forms with the learned potential PET-MAD, 2 runs (251 atoms): 372 to 454 s each on 16 vCPUs (AMD EPYC).", "r²SCAN single point with a search for lower states in our DFT code, 7 runs (250 to 251 atoms): 163 to 383 s each on 32 vCPUs (AMD EPYC, Intel Xeon).", "r²SCAN rough single points on the proposed forms in our DFT code, 7 runs (251 atoms): 176 to 311 s each on 16 vCPUs (AMD EPYC, AMD EPYC 9755, Intel Xeon 6975P-C).", "r²SCAN relaxation in our DFT code, 3 runs (250 to 251 atoms): 19 to 35 s each on one H100.", "relaxations with a learned potential, and not DFT, 9 runs (251 atoms): 11 to 22 s each on one shared H100.", "HSE06 relaxation in our DFT code (250 atoms): 29 s on one H200.", "HSE06 single point with a search for lower states in our DFT code (250 atoms): 55 s on one H200.", "HSE06 relaxation in our DFT code, 7 runs (251 atoms): 380 to 1,170 s each on 32 vCPUs (AMD EPYC, Intel Xeon).", "HSE06 relaxation in our DFT code, 6 runs (251 to 501 atoms): 48 to 211 s each on one H100.", "HSE06 single point with a search for lower states in our DFT code, 6 runs (251 atoms): 55 to 75 s each on one H100.", "HISS single point with a search for lower states in our DFT code, 5 runs (251 atoms): 72 to 107 s each on one H100.", "HISS single point with a search for lower states in our DFT code (250 atoms): 83 s on one H200.", "TASK single point with a search for lower states in our DFT code, 5 runs (251 atoms): 18 to 22 s each on one H100.", "TASK single point with a search for lower states in our DFT code (250 atoms): 154 s on 32 vCPUs (AMD EPYC).", "HSE06 relaxation in our DFT code (500 atoms): 877 s on 60 vCPUs (Intel Xeon)."]}